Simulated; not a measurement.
{"formula": "K3Mg2H7", "space_group": "I4/mmm", "property": "relaxed structure and formation energy", "method": {"name": "r²SCAN", "program": "dft", "known_error": "On compounds other than oxides and halides in our tests, it missed measured formation enthalpies by 0.06 eV per atom and volumes by 1.6% on average. Its competing phases and elements may have used any of our builds. Put on one zero, their energies agreed within 0.13 meV per atom in nine of ten, but about one magnetic run in fifty ended in another state."}, "notes": ["A learned potential took the relaxation's first steps, and DFT finished it. No distortion of lower symmetry was looked for, except any that an order of spins or orbitals brings, so the crystal may be unstable against one.", "The hull is built from a list of measured and predicted phases of these elements, in the same method. Most of those were relaxed by a learned potential and then loosely by DFT, which in a few left the potential's cell as it was.", "The formation energy leaves out zero-point energy, which matters with so much hydrogen.", "A label such as K1 counts that element's sites, in the structure's order.", "The formation energy is relative to bcc K, hcp Mg and H₂ molecules.", "Our list of phases has no other structure of this formula, so none was compared.", "The gap in r²SCAN is typically 20 to 30% too narrow, by our tests."], "values": {"formation_energy_eV_per_atom": -0.355, "energy_above_hull_meV_per_atom": 0, "cohesive_energy_eV_per_atom": 2.22, "band_gap_eV": 4.06, "gap_is_direct": false, "least_direct_gap_eV": 4.35, "density_g_per_cm3": 1.67, "volume_Å3_per_atom": 14.35, "magnetic_order": "none", "dimensions_of_bonding": 3, "is_polar": false, "nearest_neighbours_Å": {"Mg–H": 1.99, "K–H": 2.79}, "neighbours": {"K1": "12 H (8 at 2.82 and 4 at 2.83 Å) [KH₁₂ cuboctahedron]", "K2": "9 H (4 at 2.79, 1 at 2.81 and 4 at 2.83 Å)", "Mg": "6 H (1 at 1.99 and 5 at 2.00 Å) [MgH₆ octahedron]", "H1": "2 Mg at 2.00 Å (180° apart) and 4 K at 2.83 Å", "H2": "1 Mg at 1.99 Å and 5 K (1 at 2.81 and 4 at 2.83 Å)", "H3": "2 Mg at 2.00 Å (179° apart) and 4 K (2 at 2.79 and 2 at 2.82 Å)"}, "shortest_distances_of_other_pairs_Å": {"K–Mg": 3.43, "K–K": 3.94}, "lowest_mixture_of_other_formulas": [{"formula": "K4Mg3H10", "space_group": "I4/mmm", "share_of_atoms": 0.708, "formation_energy_eV_per_atom": -0.357, "structure_is_from": "Alexandria"}, {"formula": "K2MgH4", "space_group": "I4/mmm", "share_of_atoms": 0.292, "formation_energy_eV_per_atom": -0.352, "structure_is_from": "the Materials Project"}], "energy_above_that_mixture_meV_per_atom": 0}, "structure": {"cell": {"a": 4.003, "c": 21.491}, "sites": [["K", "2a", 0, 0, 0], ["K", "4e", 0, 0, 0.1833], ["Mg", "4e", 0, 0, 0.4068], ["H", "2b", 0, 0, 0.5], ["H", "4e", 0, 0, 0.314], ["H", "8g", 0, 0.5, 0.0927]], "relaxed_in": "r²SCAN", "before_relaxation": {"source": "a calculated one, made by putting other elements into a structure from the Materials Project or the Crystallography Open Database and relaxing it with the learned potential PET-OMat", "space_group": "I4/mmm", "cell": {"a": 4.034, "c": 21.606}, "sites": [["K", "2a", 0, 0, 0], ["K", "4e", 0, 0, 0.183], ["Mg", "4e", 0, 0, 0.4066], ["H", "2b", 0, 0, 0.5], ["H", "4e", 0, 0, 0.314], ["H", "8g", 0, 0.5, 0.0928]]}}, "notes_on_the_results": {"notes": ["Through its 6 H, Mg shares corners with 5 Mg (Mg–H–Mg 179 to 180°). That count leaves out K.", "The relaxed crystal is itself among the listed phases, one from Alexandria.", "No moments survive from a start with parallel spins.", "The band gap is indirect, from the zone-boundary point k = (0, 0, 1) to a point near k = (0.33, 0.33, 1). The least direct gap lies at the zone-boundary point k = (0.5, 0, 0.5). Here k is in the reciprocal axes of the conventional cell."]}, "run_times": {"relaxation_and_ground_state": ["The learned potential PET-MAD, first guess at the structure, which DFT may not use (12 atoms): 11 s on 4 vCPUs (AMD EPYC).", "r²SCAN single point, 2 runs (12 atoms): 5 s (243 k-points) and 6 s (64 k-points, spin-polarised) on 4 vCPUs.", "r²SCAN relaxation (12 atoms, 64 k-points, 5 steps): 3 s on one H100 GPU.", "r²SCAN single point with band energies (12 atoms, 64 k-points, bands at 53 k-points): 3 s on 16 vCPUs (AMD EPYC).", "r²SCAN single point with band energies, 2 runs (12 atoms, 64 k-points): 6 s (bands at 28 k-points) and 7 s (bands at 12 k-points) on 4 vCPUs (Intel Xeon 6975P-C).", "Together these used 3.1 vCPU-minutes and 3 s of an H100."]}}